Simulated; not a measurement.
{"formula": "C22H28Cd3N2O14P2", "space_group": "P-1", "property": "spin–orbit splittings at the band edges", "method": {"name": "r²SCAN with spin–orbit coupling", "program": "dft", "known_error": "In our tests on 11 semiconductors with no atom heavier than tellurium, r²SCAN's split-off energies were typically 5% under the measured ones (in Carrier and Wei, arXiv:cond-mat/0403409), while its gaps are usually too narrow, and its spin splittings have had only one test against measurement (Sakano et al., arXiv:1205.3005)."}, "notes": ["The bands, and so the gap, were made self-consistent with spin–orbit coupling, with no atom moved.", "The crystal has an inversion, which with time reversal keeps every level twofold, so no band's spins are split.", "Coordinates of k are in the reciprocal axes of the conventional cell.", "The remaining notes are on the crystal's structure and ground state.", "The gap in r²SCAN+rVV10 is typically 20 to 30% too narrow, by our tests."], "structure": {"cell": {"a": 7.693, "b": 9.166, "c": 9.537, "alpha": 104.72, "beta": 92.96, "gamma": 102.59}, "sites": [["N", "2i", 0.4189, 0.6051, 0.2276], ["H", "2i", 0.0102, 0.376, 0.8441], ["H", "2i", 0.0368, 0.573, 0.3966], ["H", "2i", 0.0933, 0.4731, 0.0761], ["H", "2i", 0.0621, 0.8839, 0.6985], ["H", "2i", 0.201, 0.3798, 0.4293], ["H", "2i", 0.2945, 0.9385, 0.5367], ["H", "2i", 0.2184, 0.3236, 0.2397], ["H", "2i", 0.2815, 0.7768, 0.3025], ["H", "2i", 0.2957, 0.7308, 0.1122], ["H", "2i", 0.3039, 0.3621, 0.7413], ["H", "2i", 0.3839, 0.1971, 0.6581], ["H", "2i", 0.3987, 0.6405, 0.4519], ["H", "2i", 0.4133, 0.5074, 0.1384], ["H", "2i", 0.5047, 0.4904, 0.3709], ["Cd", "1a", 0, 0, 0], ["Cd", "2i", 0.4463, 0.8332, 0.8379], ["C", "2i", 0.0352, 0.9345, 0.6114], ["C", "2i", 0.0564, 0.4874, 0.299], ["C", "2i", 0.0937, 0.5646, 0.1753], ["C", "2i", 0.1171, 0.6376, 0.7499], ["C", "2i", 0.1303, 0.0306, 0.4082], ["C", "2i", 0.165, 0.9644, 0.5202], ["C", "2i", 0.2152, 0.4216, 0.3319], ["C", "2i", 0.272, 0.682, 0.2042], ["C", "2i", 0.2733, 0.0712, 0.3155], ["C", "2i", 0.392, 0.5418, 0.3574], ["C", "2i", 0.3984, 0.2926, 0.7566], ["P", "2i", 0.3502, 0.2172, 0.9145], ["O", "2i", 0.1253, 0.7565, 0.8557], ["O", "2i", 0.1472, 0.1772, 0.9077], ["O", "2i", 0.233, 0.0656, 0.1827], ["O", "2i", 0.2532, 0.6166, 0.6859], ["O", "2i", 0.4336, 0.1152, 0.3727], ["O", "2i", 0.4336, 0.0785, 0.9039], ["O", "2i", 0.4499, 0.343, 0.0502]], "relaxed_in": "r²SCAN+rVV10", "starting_structure": "a measured one from the Crystallography Open Database"}, "values": {"r²SCAN_gap_without_the_coupling_eV": 3.74, "r²SCAN_gap_with_the_coupling_eV": 3.74, "valence_top_at": "near k = (−0.25, 0.33, 0.33)", "conduction_bottom_at": "Γ", "valence_spin_splitting_meV": 0, "valence_spin_splitting_coefficient_α_eV_Å": 0, "conduction_spin_splitting_meV": 0, "conduction_spin_splitting_coefficient_α_eV_Å": 0}, "ground_state": {"method": "r²SCAN+rVV10", "program": "dft", "energy_above_hull_meV_per_atom": 142, "magnetic_order": "none"}, "notes_on_the_results": {"notes": ["Without the coupling, neither edge is a threefold level that lies clear of the other bands, so no split-off energy is given."]}, "run_times": {"this_property": ["r²SCAN single point, 2 runs (71 atoms): 12 s (18 k-points) and 44 s (72 k-points) on 16 vCPUs (Intel Xeon).", "r²SCAN single point with band energies, 3 runs (71 atoms, 18 k-points): from 10 s (bands at 29 k-points) to 43 s (bands at 79 k-points) on 16 vCPUs, summing to 79 s.", "r²SCAN+SOC single point with band energies (71 atoms, 18 k-points, with a search for the band edges over many further k-points): 24 s on 16 vCPUs (AMD EPYC).", "Together these used 42 vCPU-minutes."]}}